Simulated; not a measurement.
{"formula": "LaPt3P", "space_group": "I4mm", "property": "Bader charges", "method": {"name": "r²SCAN, with Bader's analysis of the density", "program": "our DFT code", "known_error": "In our tests on over 100 crystals, our DFT code's and VASP's mean charges of an element differed by 0.01 e in the median, and by about 0.3 e at most, in perchlorates, where our DFT code's match a calculation with all the electrons."}, "notes": ["Sites are numbered by element in the order of the structure's list, and are given only where an element's atoms differ by 0.05 e or more.", "A Bader charge is not an oxidation state: in a salt it's usually smaller, and in an alloy it also counts how the atoms share the space.", "Our own script averages the atoms' charges, and gives any maximum of the density on a bond between two like atoms of a non-metal or metalloid to those atoms.", "Electrons between the atoms, as in an electride, count as an atom's unless the density has a maximum there.", "The values leave out spin–orbit coupling."], "structure": {"cell": {"a": 4.082, "c": 11.003}, "sites": [["La", "2a", 0, 0, 0], ["Pt", "2a", 0, 0, 0.4205], ["Pt", "4b", 0, 0.5, 0.2407], ["P", "2a", 0, 0, 0.6294]], "relaxed_in": "r²SCAN", "starting_structure": "a calculated one from the Alexandria database"}, "values": {"mean_charges_e": {"La": 1.7, "Pt": -0.58, "P": 0.05}, "charges_of_unlike_sites_e": {"Pt1": -0.81, "Pt2": -0.47}, "mean_basin_volumes_Å3": {"La": 19.1, "Pt": 19.8, "P": 13.2}}, "ground_state": {"method": "r²SCAN", "program": "our DFT code", "energy_above_hull_meV_per_atom": 33, "magnetic_order": "none"}, "notes_on_the_results": {"notes": ["The remaining notes are on the crystal's structure and ground state.", "The crystal lies 33 meV per atom above another structure of this formula, one from our own calculations in space group P4/nmm."]}, "run_times": {"this_property": ["Our DFT code, r²SCAN single point with Bader charges (5 atoms, 972 k-points): 19 s on 4 vCPUs (AMD EPYC)."]}}